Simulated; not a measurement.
{"formula": "Sr2MnGaS5", "space_group": "P1", "property": "Bader charges", "method": {"name": "r²SCAN, with Bader's analysis of the density", "program": "our DFT code", "known_error": "In our tests on over 100 crystals, our DFT code's and VASP's mean charges of an element differed by 0.01 e in the median, and by about 0.3 e at most, in perchlorates, where our DFT code's match a calculation with all the electrons."}, "notes": ["Sites are numbered by element in the order of the structure's list, and are given only where an element's atoms differ by 0.05 e or more.", "A Bader charge is not an oxidation state: in a salt it's usually smaller, and in an alloy it also counts how the atoms share the space.", "Our own script averages the atoms' charges, and gives any maximum of the density on a bond between two like atoms of a non-metal or metalloid to those atoms.", "The remaining notes are on the crystal's structure and ground state.", "r²SCAN can choose the wrong magnetic order, or give one to a crystal that really has none."], "caution": "The crystal's structure or ground state is in some doubt; see the notes after the results.", "structure": {"cell": {"a": 7.772, "b": 8.693, "c": 12.794, "alpha": 86.47, "beta": 74.02, "gamma": 77.09}, "sites": [["Sr", "1a", 0, 0, 0], ["Sr", "1a", 0.0524, 0.4945, 0.1356], ["Sr", "1a", 0.1853, 0.9628, 0.6355], ["Sr", "1a", 0.3855, 0.457, 0.5001], ["Sr", "1a", 0.4998, 0.0001, 0.0002], ["Sr", "1a", 0.5525, 0.4939, 0.1354], ["Sr", "1a", 0.6851, 0.963, 0.6355], ["Sr", "1a", 0.8857, 0.4571, 0.5], ["Mn", "1a", 0.2766, 0.3098, 0.7862], ["Mn", "1a", 0.3173, 0.1473, 0.2862], ["Mn", "1a", 0.7773, 0.3098, 0.7847], ["Mn", "1a", 0.818, 0.1473, 0.2846], ["Ga", "1a", 0.0793, 0.8579, 0.3828], ["Ga", "1a", 0.3944, 0.5993, 0.8828], ["Ga", "1a", 0.5797, 0.8578, 0.3828], ["Ga", "1a", 0.894, 0.5992, 0.8828], ["S", "1a", 0.0489, 0.7228, 0.5369], ["S", "1a", 0.1014, 0.3091, 0.6606], ["S", "1a", 0.1416, 0.148, 0.1606], ["S", "1a", 0.1913, 0.6098, 0.7763], ["S", "1a", 0.2332, 0.4205, 0.3119], ["S", "1a", 0.2962, 0.7345, 0.0369], ["S", "1a", 0.329, 0.0366, 0.8119], ["S", "1a", 0.3818, 0.8474, 0.2763], ["S", "1a", 0.3891, 0.3469, 0.9393], ["S", "1a", 0.4482, 0.1102, 0.4393], ["S", "1a", 0.5491, 0.7225, 0.5368], ["S", "1a", 0.6012, 0.3096, 0.6614], ["S", "1a", 0.6418, 0.1474, 0.1614], ["S", "1a", 0.6913, 0.6104, 0.776], ["S", "1a", 0.7331, 0.4203, 0.3117], ["S", "1a", 0.796, 0.7344, 0.0369], ["S", "1a", 0.829, 0.0368, 0.8117], ["S", "1a", 0.8822, 0.8466, 0.2761], ["S", "1a", 0.8885, 0.3465, 0.9387], ["S", "1a", 0.9474, 0.1106, 0.4387]], "relaxed_in": "r²SCAN", "starting_structure": "a calculated one from the Alexandria database"}, "values": {"mean_charges_e": {"Sr": 1.55, "Mn": 1.34, "Ga": 1.29, "S": -1.15}, "charges_of_unlike_sites_e": {"S1": -1.21, "S2": -1.2, "S3": -1.2, "S4": -0.98, "S5": -1.22, "S6": -1.21, "S7": -1.22, "S8": -0.98, "S9": -1.12, "S10": -1.12, "S11": -1.21, "S12": -1.19, "S13": -1.19, "S14": -0.98, "S15": -1.22, "S16": -1.21, "S17": -1.22, "S18": -0.98, "S19": -1.12, "S20": -1.12}, "mean_basin_volumes_Å3": {"Sr": 18.5, "Mn": 10.9, "Ga": 12.3, "S": 28.4}}, "ground_state": {"method": "r²SCAN", "program": "our DFT code", "energy_above_hull_meV_per_atom": 53, "magnetic_order": "antiferromagnetic"}, "notes_on_the_results": {"notes": ["The remaining notes are on the crystal's structure and ground state.", "The crystal's structure is within 0.1 Å of space group Cc.", "The crystal's relaxation began in space group Cmc2_1 with 18 atoms in the primitive cell, and didn't keep that symmetry.", "Against the structure on which the magnetic orders were first compared, the lowest one's relaxation strains the crystal by up to 2.1% and shifts atoms by up to 0.35 Å.", "Without a U, the gap in r²SCAN of a compound with moments on an open d shell can be several times too narrow."]}, "run_times": {"this_property": ["Our DFT code, r²SCAN single point with Bader charges (72 atoms, 80 k-points, spin-polarised): 23 min on 32 vCPUs (AMD EPYC)."]}}